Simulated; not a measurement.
{"formula": "CuTaN2", "space_group": "R-3m", "property": "effective masses", "method": {"name": "r²SCAN without spin–orbit coupling or phonons, as the bare bands' conductivity masses, averaged over each edge's carriers at 300 K", "program": "The DFT code and BoltzTraP2 26.3.1"}, "notes": ["A carrier's mass is the harmonic mean over directions.", "The distance to the next band is the least at one k-point, among the states within 0.1 eV of the edge.", "Spin–orbit coupling on its heavy atoms can change the masses markedly.", "Spin–orbit coupling splits a degenerate valence top, and can make the holes' density-of-states mass lighter.", "Coordinates of k are in the reciprocal axes of the conventional cell."], "caution": "Some of these results are doubtful; see the notes after them.", "structure": {"cell": {"a": 3.139, "c": 17.389}, "sites": [["Cu", "3a", 0, 0, 0], ["Ta", "3b", 0, 0, 0.5], ["N", "6c", 0, 0, 0.1061]], "relaxed_in": "r²SCAN", "starting_structure": "a calculated one from the Materials Project"}, "values": {"electron_mass_mₑ": 0.42, "electron_masses_by_direction_mₑ": {"in the ab plane": 0.39, "along c": 0.49}, "electron_density_of_states_mass_mₑ": 1.5, "effective_density_of_conduction_states_at_300_K_per_cm3": 4.6e+19, "conduction_bottom_at": "zone-boundary point k = (0.5, 0, 0.5)", "distance_to_the_next_conduction_band_eV": 2.44, "hole_mass_mₑ": 0.4, "hole_masses_by_direction_mₑ": {"in the ab plane": 0.34, "along c": 0.6}, "hole_density_of_states_mass_mₑ": 0.63, "effective_density_of_valence_states_at_300_K_per_cm3": 1.3e+19, "valence_top_at": "zone-boundary point k = (0, 0, 1.5)", "distance_to_the_next_valence_band_eV": 0.0}, "ground_state": {"method": "r²SCAN", "program": "dft", "energy_above_hull_meV_per_atom": 149, "magnetic_order": "none"}, "notes_on_the_results": {"notes": ["Two bands meet at the valence top.", "The gap of these bands, 0.75 eV, is well under HSE06's with spin–orbit coupling, 1.45, so their edges may be other states than the real ones, or have other shapes.", "The remaining notes are on the crystal's structure and ground state.", "At its size, the gap in r²SCAN is typically 20 to 40% too narrow, by our tests, and can be under half the real one."], "on_the_method": {"known_error": "These bands' gap is far from HSE06's, which our tests don't cover, and a light band's mass can then be off by a factor of two or more."}}, "run_times": {"this_property": ["r²SCAN single point with band energies, 5 runs (4 atoms, 500 k-points): from 5 s (bands at 132 k-points) to 8 s (bands at 320 k-points) on 4 vCPUs (AMD EPYC), summing to 31 s.", "BoltzTraP2, band interpolation and Boltzmann transport (4 atoms, 3 bands, 634 irreducible k-points): 14 s on 4 vCPUs (AMD EPYC).", "Together these used 3.0 vCPU-minutes."]}}